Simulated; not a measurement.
{"film": "amorphous Ga–Zn oxide (Ga:Zn = 1:1)", "defect": "one added O", "series": "Added O atoms in amorphous Ga–Zn oxide (Ga:Zn = 1:1), from site to site", "method": "Plane-wave PAW DFT in our DFT code, at the one k-point (¼, ¼, ¼) and at the film's own fixed lattice. r²SCAN found the structures, with the middle of a smooth cutoff at 330 eV in the searches and then at 540 eV. HSE06, DD-PBE0 and HISS are single points at those structures, at 510 eV. DD-PBE0 has 1/ε∞ = 0.306 of exact exchange, by the film's calculated ε∞, and HISS is a double range-separated hybrid. An even number of electrons was relaxed without spin, and then tested for a lower magnetic state in r²SCAN, but in the hybrids only at a peroxide's saddles with a narrow gap. \"HSE06, relaxed\" is no single point, but has each structure converged again in HSE06. At each charge DFT relaxed starting structures about the site. Where a first round of those gave a form of the wanted sort, with an even number of electrons, a learned potential proposed more. The lowest form of that sort was taken, which needn't be the lowest in the cell. Where hops were searched, it then settled, step by step, into any lower minimum that it reaches with its charge kept, either over less than 0.2 eV or, if that minimum is no hop away, by a way no higher than its lowest hop. The film wasn't annealed about it. At −2 the added O is an oxide ion like the rest, and is taken to be the one that is left over when all O are matched to the perfect film's sites by the least movement. At 0 two O are bonded, as a peroxide. The first starts lay within about 3.5 Å of the chosen O, and were followed wherever they relaxed to. The charge −1, which has one hole within 4.2 Å of the added O, was searched from their forms. A single hole counts as trapped if two atoms have at least 0.45 of its spin in r²SCAN, by Hirshfeld's moments. r²SCAN tends to spread a hole, and to distort the film too little about it. It may find none where a hybrid would, and the hybrids' single points may bind one too weakly. That, or a missed form, would make the correlation energy U too low. So a hole was also relaxed in HSE06 directly, with the metals pushed back from one O near the defect, and the spin set there. It began from r²SCAN's lowest minimum, or from the form with no hole, and r²SCAN's starts may include its result. In \"HSE06, relaxed\", levels and comparisons between sites take the lower of the two forms, unless that hole went over 4.2 Å away. Where it's over 0.1 eV the lower, those comparisons leave out the other methods' values that involve this charge, as a film's means always do. They leave out those values in every method where HSE06's hole didn't stay at the defect, and r²SCAN's lies over 0.2 eV above one that spread or went elsewhere. A formation energy has the Fermi level at the same method's conduction edge, counts O from ½O₂ at rest, and has Kumagai and Oba's correction for a charge's images. A level (q/q′) is the Fermi level at which those charges' lowest forms tie. Unless they say otherwise, levels are counted from the same method's conduction edge in the perfect cell, with its atoms at rest, so a positive one is in the band. The valence edge is that cell's highest filled level, and a level under it means that the holes would rather be in the band. Two charges' forms may lie at different places, and what is calculated from both then includes the energy of that move. The edges are from a 2×2×2 mesh through Γ. Electrons that spread over more than a quarter of the atoms are the band's, and give no value. Atoms' charges and spins, lengths and harmonic wavenumbers are r²SCAN's, the last with all but the defect's own atoms held. A free energy adds the ideal gases, those atoms' modes and an O₂'s spin states, less the chosen O's three modes for each O of the film that those atoms include or replace, and no other change in the film's vibrations or edges. To see whether the glass itself had relaxed, each of r²SCAN's forms was undone and relaxed, which can miss a gain. A form one hop away wasn't, and may include one. It's the end of a hop that was recorded, and others may end lower. In, Ga and Zn count as bonded to O, F or N within 2.65, 2.35 and 2.5 Å, and to Cl within 0.35 more. Two anions are bonded within 2.1 Å, or 2.3 with Cl. A metal's count of O leaves out an added O₂. Its bond to O is broken or made if it passes that length by 0.15 Å on both sides. Coordinates are in Å from the middle of the defect's anions, or from the O that has most of a lone hole, as are a form's distances to the chosen site and to other forms. The film's change leaves out any atom that is added or taken out, with its bonds.", "film's_making": "The film is modelled by 8 cubic, periodic and stoichiometric cells of 162 atoms, with no surface and no hydrogen of their own. A learned potential cooled each from a melt, at 10 K/ps from 1,900 to 700 K, at no pressure. r²SCAN relaxed the cells to zero pressure, though a cube keeps a shear stress of about 1 GPa, and aged them: it put a vacancy (neutral, and +2) or a proton at each O, or a hydride beside each metal atom, relaxed, undid that and relaxed again, and kept any form that was over 0.04 eV lower with no O–O or metal–metal bond. A wider search can still find lower ones. A sputtered or ALD film isn't made so, and its structure may differ.", "known_errors": "At 30 sites of ten such defects in three compositions, r²SCAN's search was repeated with up to twice the starts and other random shakes. Of their 55 forms, 51 kept their energy within 0.05 eV. The other four differed by 0.3 to 0.5 eV (20 to 35% of r²SCAN's mean gap), two each way, so a search can miss a lower form. In cells four times as large, relaxed again in r²SCAN at the lower cutoff and with no new search, 55 formation energies moved by 0.13 eV, and 39 levels by 0.12 (root mean squares; both about 9% of that gap). Those of charged added O, of two holes and of two trapped electrons moved by up to 0.5. At the same structures, 16 r²SCAN levels differed in VASP by 0.04 eV, and 47 formation energies by 0.08 (root mean squares; 3 and 6% of that gap). From each method's conduction edge, 27 two-electron levels of added O, and of N, F or Cl in an O's place, lay on average 0.60 eV higher in r²SCAN than in the RPA with G₀W₀'s edge, and 0.42 higher in HSE06 (20 and 14% of G₀W₀'s gap). DD-PBE0's and HISS's differed from the RPA's by 2 and 4% of it (root mean squares).", "lab_check": "No energy or level of this defect in an amorphous film was compared with a measurement, so those and their trends with composition are unchecked. We found no sound measured energy of a peroxide of In, Ga or Zn. In crystals, the enthalpies of making Li₂O₂, SrO₂ and BaO₂ from their metals' oxides and O₂ were compared with measured ones, at 298 K and with r²SCAN's harmonic modes. HSE06's were too high by 0.29 eV for each added O (a root mean square; 49% of their size), which misses our bar of 0.2 eV, DD-PBE0's by 49%, HISS's by 41% and r²SCAN's by 27%. HSE06's changes between metals were off by 17% of the measured changes, within our bar of 50%. HSE06's gap of amorphous InGaZnO₄ is 21% under measured ones, and DD-PBE0's and HISS's are 8 to 9% over.", "cell": {"atoms": "Ga36 Zn36 O90", "side_Å": 12.64, "film's_density_g/cm³": 5.17}, "site": "cell 4, site 72, an O that was chosen at random, apart from its cell's others", "cell's_gap_eV": {"r²SCAN": 1.6, "HSE06": 2.83, "DD-PBE0": 4.1, "HISS": 3.76, "HSE06, relaxed": 2.86}, "calculated_static_permittivity_in_the_correction": 10.8, "charges": [{"charge": "0", "starting_structures": "45", "it_is": "a peroxide ion", "bonds": ["O–O at 1.499 Å"], "its_anions": [{"atom": "O", "its_metals_(and_how_many_O_each_has)": "Ga at 1.92 Å (4 O), Ga at 1.93 Å (4 O)", "Bader_charge_e": -0.75}, {"atom": "O", "Bader_charge_e": -0.68}], "from_the_chosen_site_Å": 3.13, "film's_change": {"furthest_move": "O by 0.72 Å", "move_over_0.5_Å": "1 O", "bonds_broken": "1 Ga–O"}, "atoms_within_3.5_Å_xyz": "O 0.69 -0.28 0.04; O -0.69 0.28 -0.04; Ga 0.99 0.93 1.50; Ga 1.74 0.38 -1.43; Zn -1.76 -1.24 0.83; Zn -0.84 1.72 -1.60; O -0.03 0.30 2.86; O -0.44 -2.43 -1.59; O 0.65 2.68 1.06; O 0.62 0.73 -2.83; O -0.60 -2.73 1.24; O 2.53 1.72 -0.56; O 2.68 0.36 1.90; O -2.11 0.60 -2.53; Ga 0.35 -3.36 -0.19; O -3.06 -1.38 -0.65", "its_own_atoms'_wavenumbers_cm⁻¹": [877, 516, 441, 396, 232, 206], "formation_energy_eV": {"r²SCAN": 0.99, "HISS": 1.09, "HSE06, relaxed": 1.17}, "to_add_for_a_free_energy_eV": {"against": "0.2 bar of O₂"}}, {"charge": "−1", "starting_structures": "8, of which 7 trapped their charge on other atoms", "its_anions": [{"atom": "O", "its_metals_(and_how_many_O_each_has)": "Ga at 1.83 Å (4 O), Ga at 1.94 Å (5 O)", "Bader_charge_e": -1.03, "spin": 0.45}], "atoms_with_at_least_0.1_of_the_hole's_spin": [{"atom": "O", "its_metals_(and_how_many_O_each_has)": "Ga at 1.97 Å (5 O), Zn at 1.99 Å (4 O), Zn at 2.03 Å (5 O)", "Bader_charge_e": -1.03, "spin": 0.48, "is_the_defect's_own_atom": false}, {"atom": "O", "its_metals_(and_how_many_O_each_has)": "Ga at 1.83 Å (4 O), Ga at 1.94 Å (5 O)", "Bader_charge_e": -1.03, "spin": 0.45, "from_the_first_Å": 2.2, "is_the_defect's_own_atom": true}], "from_the_chosen_site_Å": 2.44, "film's_change": {"furthest_move": "O by 0.87 Å", "move_over_0.5_Å": "1 O and 1 Zn", "bonds_broken": "1 Ga–O and 2 Zn–O", "bonds_made": "1 Zn–O"}, "formation_energy_eV": {"r²SCAN": 0.05, "HISS": -0.11, "HSE06, relaxed": 0.2}, "of_which_the_images'_correction_in_r²SCAN_eV": 0.12, "the_hole_as_it_relaxed_in_HSE06_directly,_with_that_method's_lengths_and_spins": {"its_anions": [{"atom": "O", "spin": 0.72}], "atoms_with_at_least_0.1_of_the_hole's_spin": [{"atom": "O", "spin": 0.72, "is_the_defect's_own_atom": true}, {"atom": "O", "its_metals_(and_how_many_O_each_has)": "Ga at 1.82 Å (4 O), Ga at 1.91 Å (5 O)", "spin": 0.19, "from_the_first_Å": 2.33, "is_the_defect's_own_atom": false}], "from_the_chosen_site_Å": 5.84, "from_the_other_charges'_forms_Å": {"0": 4.6, "−2": 0.2}, "film's_change": {"furthest_move": "Zn by 1.49 Å", "move_over_0.5_Å": "1 Zn and 2 O", "bonds_broken": "5 Zn–O", "bonds_made": "3 Zn–O"}}}, {"charge": "−2", "starting_structures": "39", "it_is": "an oxide ion", "its_anions": [{"atom": "O", "Bader_charge_e": -1.33}], "from_the_chosen_site_Å": 6.05, "film's_change": {"furthest_move": "Zn by 1.55 Å", "move_over_0.5_Å": "1 Zn and 2 O", "bonds_broken": "3 Zn–O", "bonds_made": "2 Zn–O"}, "its_own_atoms'_wavenumbers_cm⁻¹": [715, 492, 285], "formation_energy_eV": {"r²SCAN": -1.61, "HISS": -2.68, "HSE06, relaxed": -1.89}, "of_which_the_images'_correction_in_r²SCAN_eV": 0.46, "to_add_for_a_free_energy_eV": {"against": "0.2 bar of O₂", "100 °C": 0.4}}], "between_the_charges'_forms_in_r²SCAN_Å": {"0 and −1": 1.3, "0 and −2": 4.8, "−1 and −2": 4.4}, "levels_from_the_conduction_edge_eV": {"(0/−1)": {"r²SCAN": -0.94, "HSE06": -0.96, "DD-PBE0": -1.44, "HSE06, relaxed": -1.01}}, "those_levels_over_the_valence_edge_eV": {"(0/−1)": {"r²SCAN": 0.67, "HSE06": 1.87, "DD-PBE0": 2.66, "HISS": 2.56, "HSE06, relaxed": 1.85}}, "correlation_energy_U,_the_second_electron's_level_less_the_first's_eV": {"r²SCAN": -0.72, "HSE06": -1.12, "HISS": -1.37, "HSE06, relaxed": -1.04}, "stablest_of_these_charges_at_the_conduction_edge,_before_any_hop": {"r²SCAN": "−2", "HSE06": "−2", "DD-PBE0": "−2", "HISS": "−2", "HSE06, relaxed": "−2"}, "those_methods_agree_on_it": true, "notes": ["At charge −2, the film doesn't go back once the defect is undone, but in r²SCAN stays 0.21 eV over where it began.", "At charge −1, r²SCAN's search also reached a form that is 0.54 eV lower, but isn't counted, as it traps its charge on other atoms.", "In r²SCAN the level (−1/−2) is under the valence edge, so that charge's holes would rather be in the band."], "note_on_the_runs": "A run of rough relaxations has up to four, with the time of all and the steps of the longest.", "run_times": ["rough r²SCAN relaxations of a search, in our DFT code, 34 runs (162 to 163 atoms): 208 to 1,157 s each on 4 vCPUs (AMD EPYC, Intel Xeon).", "relaxations with a learned potential, and not DFT, 2 runs (163 atoms): 6 to 8 s each on one shared H100.", "r²SCAN relaxation and single point, in our DFT code, 4 runs (162 to 163 atoms): 169 to 634 s each on 8 vCPUs (AMD EPYC, Intel Xeon).", "single points in HSE06, DD-PBE0, HISS, with the search for lower states, in our DFT code, 3 runs (163 atoms): 42 to 108 s each on one H100.", "HSE06 relaxation and single point, in our DFT code, 4 runs (163 atoms): 20 to 46 s each on one H100.", "r²SCAN force constants by finite differences, in our DFT code, 3 runs (162 to 163 atoms): 204 to 1,426 s each on 8 vCPUs (AMD EPYC, Intel Xeon).", "the molecule O₂ in each method, in our DFT code (2 atoms): 79 s on one H200.", "rough r²SCAN relaxations of a search, in our DFT code (162 atoms): 8 s on one H200.", "r²SCAN relaxation and single point, in our DFT code (162 atoms): 13 s on one H200.", "single points in HSE06, DD-PBE0, HISS, with the search for lower states, in our DFT code (162 atoms): 40 s on one H200.", "HSE06 relaxation and single point, in our DFT code (162 atoms): 18 s on one H200.", "single points in r²SCAN, HSE06, DD-PBE0, HISS, with the search for lower states, in our DFT code (162 atoms): 104 s on one H200.", "single points in HSE06, with the search for lower states, in our DFT code (162 atoms): 31 s on one H200."]}